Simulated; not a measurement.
{"formula": "MgCu4Al8", "space_group": "I4/mmm", "property": "optical response and colour of a metal", "method": {"name": "r²SCAN", "program": "dft", "known_error": "In our tests on 21 metals, its reflectance near 633 nm missed the measured one by 4 percentage points in the median, but by 19 to 28 in copper, TiN and AuAl₂, and in an earlier test by 38 in VN."}, "notes": ["The spectrum is that of independent particles, without local fields or spin–orbit coupling. The free electrons' damping isn't calculated, but taken as 0.1 eV. The transitions between bands are smeared by 0.1 eV, and their lifetimes, which would smooth peaks and dips, are left out.", "A reflectance is a flat surface's at normal incidence, and the colour is that of its mirror reflection in daylight. They and ε are means over polarisations. The film is free-standing and has that mean ε, and the sunlight is AM1.5G. The sphere is far smaller than the wavelength, and a value for a range is a mean over photon energy. The dip is the lowest clear local minimum from 390 to 750 nm, and its place is only rough.", "r²SCAN puts the filled d bands of Cu too high, so any transitions from them begin too low, in a true metal by some tenths of an eV.", "The lowest plasmon is taken as the first energy at which ε₁ rises through zero with an ε₂ under 2, or under 5 if that zero is sharp. The strongest peak of energy loss can lie far higher. Over 8 eV ε₁ often grazes zero, so the plasmon can be many eV wide, and another zero could have counted. Its energy hasn't been tested against measurement."], "values": {"unscreened_plasma_energy_of_free_electrons_eV": 5.14, "polarisation_of_plasmon_and_onset": "none, as they are those of the mean ε", "lowest_plasmon_eV": 15.75, "interband_onset_eV": null, "reflectance_percent": {"450 nm": 78, "550 nm": 75, "633 nm": 72, "650 nm": 72}, "permittivity_at_633_nm": {"ε1": -16, "ε2": 43}, "dip_in_reflectance": {"wavelength_nm": 670, "reflectance_percent": 72}, "interband_ε2": {"0.5 eV": 108, "0.75 eV": 109, "1 eV": 86, "1.25 eV": 70, "1.5 eV": 47, "2 eV": 43, "3 eV": 13, "5 eV": 5.0}, "plasmonic_quality_−ε1/ε2_at_633_nm": 0.38, "colour_CIELAB": {"L*": 90, "a*": -1, "b*": -3, "C*": 3}, "sunlight_absorbed_by_an_opaque_piece_percent": 24, "daylight_through_a_10_nm_film_percent": 8, "width_of_hyperbolic_range_eV": 0.0, "absorption_of_a_small_sphere_in_water_um2_per_um3": {"400 to 700 nm": 6.4, "700 to 1350 nm": 2.3}, "mean_interband_ε2_from_800_to_2500_nm": 84}, "structure": {"cell": {"a": 8.721, "c": 5.041}, "sites": [["Mg", "2a", 0, 0, 0], ["Cu", "8f", 0.25, 0.25, 0.25], ["Al", "8i", 0.3469, 0, 0], ["Al", "8j", 0.2819, 0.5, 0]], "relaxed_in": "r²SCAN", "starting_structure": "a calculated one from the Alexandria database"}, "ground_state": {"method": "r²SCAN", "program": "dft", "energy_above_hull_meV_per_atom": 51, "magnetic_order": "none"}, "notes_on_the_results": {"notes": ["The free electrons' plasma energy is 5.14 eV (5.1 across c and 5.2 along c). With the transitions between bands, the lowest plasmon lies at 15.75 eV, where the mean ε₁ rises through zero and ε₂, with the free electrons' part, is 0.37.", "Up to 8 eV, the mean ε₂ of the transitions between bands has a local peak of 116 at 0.6 eV. It is already over 1 at 0.3 eV, the lowest energy that is looked at, so no onset is given. A clear window, in which it stays under 1 just above the plasmon, is looked for only where the plasmon lies under 5 eV.", "At 633 nm, depending on the polarisation, it reflects 73% across c and 69% along c, a contrast of 4 points.", "The absorption of a small sphere of it in water has no strong, clear peak between 0.5 and 5 eV, but rises to 83 μm² per μm³ by 5 eV. The sphere's plasmon needs ε₁ near −3.5 and a small ε₂.", "From 0.46 eV to 0.72 eV, ε₁ is negative for one polarisation and positive for another, and that is the widest of several such stretches. But to count as hyperbolic it has to be larger in size than ε₂ in both, and no such range is 0.05 eV wide. Within that stretch it comes nearest at 0.56 eV, where ε is 19 + 139i across c and −46 + 106i along c."]}, "run_times": {"this_property": ["r²SCAN single point with independent-particle optics (13 atoms, 320 k-points, 80-point k-mesh for the optics, 116 bands, k·p interpolation between the k-points): 81 s on 4 vCPUs (AMD EPYC)."]}}